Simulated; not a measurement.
{"material": "amorphous SiO₂/largely crystalline HfO₂ with an oxide layer of 50% Ho and 50% Tl", "family": "dipole layers between amorphous silica and largely crystalline hafnia", "design": {"dopant": "Ho", "codopant": "Tl", "share": 50}, "added_cations_1e14_per_cm2": {"Ho": 3.63, "Tl": 3.63}, "method": "Learned potentials made this structure. NEP89 quenched the two films, and PET-MAD relaxed them, and then, with every mass set to 25 u, melted the middle of the stack at 5000 K, held it at 3200 K for 4.5 ps, cooled it to 1400 K in 9 ps and then to 100 K, and relaxed it. r²SCAN in our DFT code at 500 eV (PAW, Γ point, dipole correction) then relaxed it for up to 12 steps, towards 0.12 eV/Å. Atoms tagged 0 stayed where the potentials put them, and those tagged 2 moved as one body. The undoped stacks' and crystalline oxides' values were calculated beforehand in our DFT code, with the same PAW files. A threshold shift is the vacuum step of a blank, which is the same stack with a layer of HfO₂, less this stack's. The learned potential is poor for open 4f shells, so it melted Y in place of Ho, and only the DFT relaxation tells the two apart. There Ho is trivalent, with its 4f electrons held in the core, so their levels are left out of the gap.", "check_against_measurements": "This method missed its check: for six elements, differences between mean shifts were 0.32 V off, where 0.25 was allowed and predicting no change gives 0.44. That supports a large change's direction, and not its size. The other quantities are unchecked. No measured shift was compared for Ho. No measured shift was compared for Tl.", "limits": "There is no silicon channel, gate metal or fixed charge, and the layer was put at the interface by hand. The potentials have no explicit long-range electrostatics. PET-MAD's energies favour large dipoles more than r²SCAN's do, so it probably exaggerates differences between layers. The slab's free faces can set its gap. The melt's height is fixed by an assumed volume for each oxide, which the added thickness mostly repeats.", "note": "This is one small glass. Its step scatters from glass to glass by 0.6 to 1.2 V, depending on the layer, so only the mean of many is a prediction. A state's shares are as our DFT code divides it among the atoms, and another division would give other shares.", "caution": "Some of these results are doubtful; see the notes after them.", "zero_of_the_shifts": "The blank only adds HfO₂ to HfO₂, which should shift nothing, yet its vacuum step lies 0.26 ± 0.05 V from that of the stack with no layer, for an unknown cause. So the zero of these shifts is unsure by about that much, and those from the blank were mostly more negative than the measured ones.", "threshold_shift_of_all_cells_V": {"mean": -0.807, "standard_error": 0.076, "cells": 126, "mean_from_the_stack_with_no_layer": -0.536}, "r2SCAN": {"vacuum_step_hafnia_less_silica_eV": -0.471, "slab_gap_eV": 3.541, "highest_filled_state_shares": {"O": 0.95, "Si": 0.0, "Hf": 0.05, "Ho": 0.0, "Tl": 0.0}, "lowest_empty_state_shares": {"O": 0.37, "Si": 0.02, "Hf": 0.03, "Ho": 0.03, "Tl": 0.54}, "threshold_shift_V": -1.358, "largest_force_left_eV_per_angstrom": 0.084, "dopants": {"Ho": {"effective_coordination_number": 4.86, "oxygen_bond_angstrom": 2.233, "share_of_its_oxygens_on_Si": 0.58, "share_of_its_oxygens_on_Hf": 0.47}, "Tl": {"effective_coordination_number": 5.52, "oxygen_bond_angstrom": 2.814, "share_of_its_oxygens_on_Si": 0.6, "share_of_its_oxygens_on_Hf": 0.55}}, "Si_O_Si_bridges": 41, "oxygens_on_one_Si": 14, "O_O_bonds": 0}, "structure_from_the_learned_potentials": {"cell_angstrom": [10.5, 10.5, 29.0], "elements": "O O Si O O Si O O O O Si Si O Si O O Si Si Si O Si O O O Si Si O O O O Si Si O O O O Si O O O O O Si O Si Si O Si O O O O Si O O O O O O O O Si O Si Si Si O O Si O O O O O Hf O O O O O O Hf Hf Hf Hf O Hf Hf O O O O O O O Hf O Hf O O O O O O Hf O Hf Hf O O Hf O Hf O O O O O Hf Hf Hf O O Hf O O O Hf O O O Hf Hf O O Hf O O O O Hf Hf O O O Ho O Ho O Tl O Ho Tl O O O Tl O Ho Tl", "tags": "1001110011011110011100101001010001101000000101000011000101100111111101012112212121111221111122222121122112221122212211111111222211122122121122221111111111111111", "positions_angstrom": [[1.948, 5.422, 11.736], [4.109, 6.675, 7.295], [1.584, 4.051, 7.818], [9.249, 8.621, 12.078], [6.788, 4.217, 10.973], [1.959, 5.849, 13.285], [2.352, 7.379, 5.541], [8.678, 5.124, 7.435], [2.976, 0.279, 10.275], [8.846, 3.514, 9.526], [1.629, 8.667, 6.262], [9.818, 4.432, 13.443], [0.332, 8.035, 19.095], [1.124, 8.336, 9.426], [8.265, 9.111, 15.005], [1.655, 8.47, 7.888], [7.398, 9.168, 8.351], [2.39, 7.515, 16.568], [9.426, 1.666, 13.028], [2.284, 2.852, 11.218], [3.836, 0.393, 6.12], [2.869, 3.189, 7.35], [3.62, 1.35, 12.743], [0.127, 3.354, 7.654], [3.108, 8.561, 14.002], [7.943, 5.652, 6.071], [7.91, 9.407, 5.251], [10.234, 7.442, 9.762], [6.96, 10.434, 7.431], [2.412, 7.848, 10.226], [5.672, 6.67, 7.714], [6.789, 10.482, 5.81], [5.194, 10.15, 5.57], [0.329, 9.694, 10.019], [0.966, 8.261, 16.21], [5.534, 3.272, 6.476], [9.534, 8.771, 10.494], [0.074, 8.82, 5.774], [6.182, 8.06, 8.41], [6.534, 6.389, 6.383], [7.602, 4.289, 5.198], [2.514, 9.981, 5.868], [3.943, 3.288, 6.12], [5.384, 9.98, 9.758], [9.007, 8.393, 5.977], [3.337, 1.618, 11.195], [3.984, 0.674, 7.725], [2.973, 6.073, 6.289], [8.116, 2.613, 7.101], [3.692, 1.853, 5.366], [8.559, 2.215, 11.723], [1.754, 4.491, 9.351], [9.042, 3.619, 7.949], [3.614, 4.779, 5.466], [7.008, 1.477, 5.166], [5.686, 6.658, 11.001], [8.846, 6.849, 5.424], [3.533, 8.009, 15.476], [9.222, 4.703, 11.936], [8.65, 8.45, 7.575], [5.913, 5.393, 8.682], [4.329, 0.58, 9.296], [8.256, 1.342, 14.07], [8.335, 3.68, 11.016], [2.575, 4.374, 10.701], [5.648, 5.222, 10.294], [0.462, 5.47, 13.858], [4.172, 4.596, 10.557], [7.038, 2.917, 5.935], [8.094, 9.342, 9.837], [1.665, 5.462, 7.04], [4.613, 1.973, 10.164], [0.325, 6.022, 23.828], [6.333, 1.185, 19.023], [10.063, 4.206, 19.363], [7.965, 7.764, 21.819], [5.245, 0.768, 22.014], [0.034, 0.523, 12.926], [8.01, 2.512, 23.774], [3.918, 9.607, 20.122], [0.32, 2.522, 23.833], [5.433, 9.694, 18.614], [0.07, 9.563, 17.608], [7.184, 8.135, 16.456], [3.595, 4.48, 15.916], [0.318, 9.525, 23.834], [6.718, 4.263, 23.401], [8.784, 7.911, 19.676], [9.446, 9.7, 20.272], [2.312, 5.908, 16.513], [7.095, 9.279, 19.643], [8.577, 4.396, 14.44], [7.966, 4.261, 21.816], [8.01, 9.508, 23.78], [5.245, 4.268, 22.011], [1.467, 7.774, 23.405], [10.495, 0.77, 22.017], [2.817, 0.785, 19.61], [2.715, 7.779, 21.818], [3.951, 4.025, 17.947], [2.866, 7.962, 18.051], [7.965, 0.76, 21.821], [5.245, 7.771, 22.013], [9.152, 2.528, 20.125], [2.848, 4.185, 19.627], [10.493, 7.773, 22.018], [4.13, 2.519, 22.3], [6.716, 7.764, 23.404], [3.85, 2.481, 20.181], [3.791, 6.043, 20.147], [1.465, 0.773, 23.408], [8.015, 6.008, 23.774], [9.381, 2.517, 22.303], [3.974, 0.601, 17.975], [5.569, 2.516, 23.828], [2.761, 9.524, 23.779], [7.364, 2.352, 16.484], [1.268, 3.045, 19.234], [2.111, 7.365, 19.763], [7.706, 4.379, 16.208], [8.226, 0.572, 15.978], [1.274, 0.125, 18.658], [1.283, 5.572, 19.561], [8.136, 0.749, 19.697], [2.716, 4.271, 21.815], [2.766, 6.023, 23.769], [2.763, 2.526, 23.777], [9.383, 6.017, 22.302], [8.733, 8.156, 17.674], [8.988, 0.4, 17.889], [3.059, 2.641, 15.556], [9.379, 9.52, 22.306], [6.714, 0.763, 23.406], [7.213, 6.283, 15.892], [5.572, 6.017, 23.825], [4.133, 6.02, 22.297], [9.203, 5.973, 20.166], [10.495, 4.268, 22.017], [5.591, 4.122, 15.921], [5.686, 7.895, 17.797], [1.47, 4.27, 23.403], [4.128, 9.52, 22.304], [5.568, 9.516, 23.832], [2.716, 0.777, 21.822], [10.46, 2.915, 13.482], [1.903, 1.459, 14.144], [2.155, 9.851, 14.178], [4.313, 8.361, 10.836], [6.482, 10.169, 16.706], [5.594, 2.996, 13.426], [1.944, 7.477, 13.439], [10.417, 9.096, 14.105], [6.848, 10.319, 12.111], [3.189, 5.118, 14.0], [10.314, 0.141, 15.753], [4.317, 8.669, 12.974], [5.954, 5.758, 19.003], [9.063, 4.401, 17.677], [5.29, 2.218, 17.417], [7.374, 6.909, 12.995]]}, "structure_after_r2SCAN": {"cell_angstrom": [10.5, 10.5, 29.0], "elements": "O O Si O O Si O O O O Si Si O Si O O Si Si Si O Si O O O Si Si O O O O Si Si O O O O Si O O O O O Si O Si Si O Si O O O O Si O O O O O O O O Si O Si Si Si O O Si O O O O O Hf O O O O O O Hf Hf Hf Hf O Hf Hf O O O O O O O Hf O Hf O O O O O O Hf O Hf Hf O O Hf O Hf O O O O O Hf Hf Hf O O Hf O O O Hf O O O Hf Hf O O Hf O O O O Hf Hf O O O Ho O Ho O Tl O Ho Tl O O O Tl O Ho Tl", "tags": "1001110011011110011100101001010001101000000101000011000101100111111101012112212121111221111122222121122112221122212211111111222211122122121122221111111111111111", "positions_angstrom": [[1.812, 5.503, 11.703], [4.109, 6.675, 7.295], [1.584, 4.051, 7.818], [9.257, 8.766, 12.087], [6.725, 4.313, 10.976], [1.808, 6.081, 13.214], [2.352, 7.379, 5.541], [8.678, 5.124, 7.435], [3.049, 0.368, 10.302], [8.805, 3.583, 9.52], [1.629, 8.667, 6.262], [9.704, 4.618, 13.427], [-0.03, 8.22, 19.045], [1.139, 8.386, 9.44], [7.91, 9.309, 14.869], [1.655, 8.47, 7.888], [7.398, 9.168, 8.351], [2.102, 7.712, 16.511], [9.342, 1.853, 13.029], [2.356, 2.913, 11.38], [3.836, 0.393, 6.12], [2.869, 3.189, 7.35], [3.832, 1.411, 12.696], [0.127, 3.354, 7.654], [2.931, 8.768, 13.951], [7.943, 5.652, 6.071], [7.91, 9.407, 5.251], [10.258, 7.503, 9.814], [6.96, 10.434, 7.431], [2.441, 7.923, 10.231], [5.672, 6.67, 7.714], [6.789, 10.482, 5.81], [5.194, 10.15, 5.57], [0.35, 9.761, 9.995], [0.686, 8.458, 16.137], [5.534, 3.272, 6.476], [9.546, 8.854, 10.499], [0.074, 8.82, 5.774], [6.182, 8.06, 8.41], [6.534, 6.389, 6.383], [7.602, 4.289, 5.198], [2.514, 9.981, 5.868], [3.943, 3.288, 6.12], [5.421, 10.032, 9.748], [9.007, 8.393, 5.977], [3.476, 1.719, 11.172], [3.984, 0.674, 7.725], [2.973, 6.073, 6.289], [8.116, 2.613, 7.101], [3.692, 1.853, 5.366], [8.496, 2.349, 11.707], [1.743, 4.41, 9.373], [9.042, 3.619, 7.949], [3.614, 4.779, 5.466], [7.008, 1.477, 5.166], [5.607, 6.757, 10.962], [8.846, 6.849, 5.424], [3.267, 8.217, 15.447], [9.137, 4.848, 11.902], [8.65, 8.45, 7.575], [5.913, 5.393, 8.682], [4.38, 0.631, 9.278], [8.138, 1.53, 14.032], [8.271, 3.797, 10.996], [2.531, 4.439, 10.749], [5.591, 5.305, 10.293], [0.323, 5.692, 13.81], [4.116, 4.683, 10.584], [7.038, 2.917, 5.935], [8.11, 9.369, 9.817], [1.665, 5.462, 7.04], [4.648, 2.084, 10.052], [-0.066, 6.229, 23.764], [6.005, 1.41, 18.924], [9.713, 4.41, 19.352], [7.574, 7.97, 21.755], [4.854, 0.975, 21.95], [-0.051, 0.717, 12.918], [7.619, 2.719, 23.71], [3.574, 9.812, 20.046], [-0.071, 2.729, 23.769], [5.092, 9.883, 18.511], [-0.262, 9.749, 17.58], [6.86, 8.319, 16.355], [3.348, 4.692, 15.846], [-0.073, 9.732, 23.77], [6.327, 4.47, 23.337], [8.412, 8.113, 19.61], [9.081, 9.9, 20.199], [2.039, 6.106, 16.448], [6.73, 9.496, 19.568], [8.453, 4.584, 14.418], [7.574, 4.468, 21.752], [7.619, 9.715, 23.716], [4.854, 4.475, 21.947], [1.076, 7.98, 23.341], [10.104, 0.977, 21.953], [2.494, 0.988, 19.539], [2.324, 7.986, 21.754], [3.575, 4.155, 17.864], [2.532, 8.169, 18.004], [7.574, 0.967, 21.757], [4.854, 7.978, 21.949], [8.784, 2.73, 20.071], [2.478, 4.38, 19.555], [10.102, 7.98, 21.954], [3.738, 2.726, 22.236], [6.325, 7.97, 23.34], [3.486, 2.694, 20.123], [3.428, 6.242, 20.066], [1.074, 0.98, 23.344], [7.624, 6.214, 23.71], [8.99, 2.724, 22.239], [3.651, 0.824, 17.9], [5.178, 2.723, 23.764], [2.37, 9.731, 23.715], [7.019, 2.547, 16.291], [0.9, 3.253, 19.162], [1.753, 7.569, 19.709], [7.454, 4.579, 16.144], [7.923, 0.736, 15.936], [0.952, 0.32, 18.595], [0.916, 5.78, 19.528], [7.782, 0.956, 19.641], [2.325, 4.478, 21.751], [2.375, 6.23, 23.705], [2.372, 2.733, 23.713], [8.992, 6.224, 22.238], [8.379, 8.381, 17.599], [8.658, 0.622, 17.838], [2.907, 2.847, 15.343], [8.988, 9.727, 22.242], [6.323, 0.97, 23.342], [6.983, 6.48, 15.733], [5.181, 6.224, 23.761], [3.742, 6.227, 22.233], [8.82, 6.184, 20.097], [10.104, 4.475, 21.953], [5.332, 4.417, 15.968], [5.374, 8.065, 17.706], [1.079, 4.477, 23.339], [3.737, 9.727, 22.24], [5.177, 9.723, 23.768], [2.325, 0.984, 21.758], [10.365, 3.11, 13.478], [1.939, 1.71, 13.808], [2.022, 10.1, 14.095], [4.312, 8.494, 10.869], [6.151, 10.349, 16.623], [5.675, 3.089, 13.53], [1.766, 7.714, 13.331], [10.28, 9.318, 14.098], [6.9, 10.23, 12.377], [3.061, 5.427, 13.953], [9.949, 0.231, 15.736], [4.2, 8.809, 12.986], [5.593, 5.929, 18.97], [8.723, 4.589, 17.65], [4.974, 2.426, 17.343], [7.246, 6.944, 13.051]]}, "notes_on_the_results": {"known_limit": "Where our DFT code holds a lanthanide's 4f shell in the core, it uses pslibrary's PAW files with an added f projector. That projector was set by agreement with VASP, so a repeat in VASP isn't wholly independent. "}, "run_times": ["melt and quench of 2 cells with the learned potential PET-MAD, 64 runs (160 atoms): 2,707 to 10,926 s each on 4 vCPUs (AMD EPYC, Intel Xeon).", "r²SCAN relaxation in our DFT code, 126 runs (160 atoms): 123 to 1,698 s each on 16 vCPUs (AMD EPYC, Intel Xeon).", "HSE06 single point in our DFT code, 4 runs (160 atoms): 469 to 783 s each on 16 vCPUs (AMD EPYC, Intel Xeon)."]}